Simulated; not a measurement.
{"formula": "Na3Np2PuS6", "space_group": "C2/m", "property": "magnetic ground state among collinear orders", "method": {"name": "r²SCAN", "program": "dft", "known_error": "On compounds of Ce, Yb and the actinides in our tests, it told rightly whether a magnet has a net moment or is an antiferromagnet in 29 of 41, and gave moments to 30 of 43 that have no magnetic order."}, "notes": ["The moments are spins alone, and a site's is that within a sphere whose radius is about 0.4 of its atom's shortest bond.", "A label such as S1 counts that element's sites, in the structure's order.", "A partly filled 5f shell has several states in r²SCAN, and a calculation can end in one that is up to 0.1 eV per atom above the lowest, with another gap and another ranking of the magnetic orders.", "The moments on neptunium and plutonium are the spins alone, without the orbital moment, which opposes the spin and is usually as large or larger. The real moments on neptunium and plutonium, and their order, may be quite different, or they may vanish. With five 5f electrons plutonium's real moment is about 1 μB at most, and with six it is zero, so a larger spin here doesn't mean a larger real moment.", "r²SCAN puts the filled 5f levels of neptunium and plutonium too high and the empty ones too low, so the real gap may be much wider than r²SCAN's."], "caution": "Some of these results are doubtful; see the notes after them.", "structure": {"cell": {"a": 7.096, "b": 12.257, "c": 7.016, "beta": 109.55}, "sites": [["Na", "2a", 0, 0, 0], ["Na", "4g", 0, 0.3339, 0], ["Np", "4h", 0, 0.1666, 0.5], ["Pu", "2d", 0, 0.5, 0.5], ["S", "4i", 0.2438, 0, 0.7315], ["S", "8j", 0.2448, 0.3336, 0.7325]], "relaxed_in": "r²SCAN", "starting_structure": "a calculated one from the Alexandria database"}, "values": {"magnetic_order": "ferromagnetic", "kind_of_order_is_decided_in_this_method": false, "net_moment_μB_per_formula_unit": 13.0, "magnetisation_T": 0.53, "site_moments_μB": {"Np": 3.62, "Pu": 4.81, "S1": -0.04, "S2": -0.05}}, "ground_state": {"method": "r²SCAN", "program": "dft", "energy_above_hull_meV_per_atom": 0}, "notes_on_the_results": {"notes": ["By their coarse meshes of k-points, the list's energies can be several meV off.", "The magnetic order is undecided, since the lowest states are too close to rank with confidence. One of them has opposed spins and no net moment, and the values are for another.", "This is the lowest state found from 14 collinear starts. The list's distances and energies, per Np or Pu atom, are from rougher runs with fewer k-points, on the structure relaxed from parallel spins. With the full k-points, and relaxed only where that promised a gain, the best other state lies 0.3 meV per Np or Pu atom higher. The list leaves out further states, from +5.2 up.", "Its bands and formation energy have no values with spin–orbit coupling, since the further runs for that didn't find the crystal's gap again, even without the coupling.", "The sizes of their spin moments in μB with the coupling, and in brackets without it, are: Np 3.50 (3.63), Pu 4.63 (4.80), net 12.61 (13.00) per formula unit."]}}